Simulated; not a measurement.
{"formula": "Ti3Sb", "space_group": "Pm-3n", "property": "magnetic moments under pressure", "method": {"name": "r²SCAN, from cells of slightly less and more volume with the shape and atoms relaxed, at 0 K", "program": "dft", "known_error": "In our tests of r²SCAN on three strongly magnetic metals, the net moment's fall with pressure was within 12% of the measured one in two of them, but three times too small in YFe₂, and in 29 crystals whose d ln m/d ln V was 1 or more, another meta-GGA found no magnetic order in half, and typically differed by a factor of two in the rest."}, "notes": ["The values leave out spin–orbit coupling.", "The remaining notes are on the crystal's structure and ground state.", "r²SCAN can give a metal moments that are too large, or that the real one lacks, and can choose the wrong order."], "caution": "The crystal's structure or ground state is in some doubt; see the notes after the results.", "structure": {"cell": {"a": 5.227}, "sites": [["Ti", "6c", 0.25, 0, 0.5], ["Sb", "2a", 0, 0, 0]], "relaxed_in": "r²SCAN", "starting_structure": "a measured one from the Crystallography Open Database"}, "values": {"log_moment_slope_with_log_volume": 1.06, "hydrostatic_bulk_modulus_GPa": 121}, "ground_state": {"method": "r²SCAN", "program": "dft", "energy_above_hull_meV_per_atom": 0, "magnetic_order": "ferromagnetic"}, "notes_on_the_results": {"notes": ["With 2% less and more volume (steps of 0.02 in ln V), and the shape and atoms relaxed, in the same magnetic order, the pressure changes by +2.51 and −2.32 GPa, which is a bulk modulus of 121 GPa.", "The integral of the spin density's size, which is 0.67 μB per atom, changes by −2.30% when squeezed and by +1.96% when stretched, so d ln m/d ln V is 1.06. The net moment changes by −0.054 and +0.045 μB per formula unit.", "The remaining notes are on the crystal's structure and ground state.", "Learned potentials relaxed some other structures of this formula and put them higher, and DFT didn't calculate them, so one may still be lower."]}, "run_times": {"this_property": ["r²SCAN relaxation in a fixed cell, 3 runs (8 atoms, 686 k-points, spin-polarised, 1 step): 15 to 26 s each on 16 vCPUs, summing to 58 s."]}}